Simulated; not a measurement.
{"formula": "C4H14Br4N2Pd", "space_group": "P2_1/c", "property": "relaxed structure and formation energy", "method": {"name": "r²SCAN+rVV10", "program": "dft", "known_error": "On molecular and organic crystals with hydrogen in our tests, none with a Hubbard U, it put 14 formation energies 0.1 eV per atom below their measured enthalpies, and made volumes 5% too small, on average. Its competing phases and elements may have used any of our builds. Put on one zero, their energies agreed within 0.13 meV per atom in nine of ten, but about one magnetic run in fifty ended in another state."}, "notes": ["The hull is built from a list of measured and predicted phases of these elements, in the same method. Most of those were relaxed by a learned potential and then loosely by DFT, which in a few left the potential's cell as it was.", "In our tests the cohesive energies of 22 transition metals missed by 0.4 eV per atom on average, and a compound carries its elements' errors in proportion.", "The formation energy leaves out zero-point energy, which matters with so much hydrogen, and in our tests those of compounds rich in N–H bonds lay 0.06 to 0.19 eV per atom below their measured enthalpies.", "The groups are judged by their atoms' distances, and leave out bonds to metals.", "A label such as H1 counts that element's sites, in the structure's order.", "In our tests on compounds of Rh, Ir, Pd, Pt or Au with oxygen or a halogen, the gap in r²SCAN+rVV10 was typically 30 to 50% narrower than HSE06's, which may itself be too wide."], "values": {"formation_energy_eV_per_atom": -0.373, "energy_above_hull_meV_per_atom": 40, "cohesive_energy_eV_per_atom": 3.71, "band_gap_eV": 1.28, "gap_is_direct": false, "least_direct_gap_eV": 1.32, "density_g_per_cm3": 3.06, "volume_Å3_per_atom": 11.21, "magnetic_order": "none", "covalent_groups_of_non_metals_per_formula_unit": {"C4H14N2": 1}, "dimensions_of_bonding": 2, "is_polar": false, "nearest_neighbours_Å": {"N–H": 1.03, "H–C": 1.09, "H–Br": 2.35, "Pd–Br": 2.48}, "neighbours": {"N": "3 H at 1.03 Å and 1 C at 1.49 Å", "H1": "1 N at 1.03 Å, facing 1 Br at 2.54 Å (N–H···Br 150°)", "H2 and H3": "1 N at 1.03 Å, facing 1 Br at 2.35 to 2.42 Å (N–H···Br 160 to 168°)", "H4, H5, H6 and H7": "1 C at 1.09 to 1.10 Å", "Pd": "6 Br (4 at 2.48 and 2 at 3.13 Å) [PdBr₄ square]", "C1": "2 H at 1.09 Å (109° apart), 1 N at 1.49 Å and 1 C at 1.51 Å (N–C–C 112°)", "C2": "2 H at 1.09 and 1.10 Å (107° apart) and 2 C at 1.51 and 1.52 Å (C–C–C 114°)", "Br1": "1 H at 2.42 Å (bonded to another atom) and 2 Pd at 2.48 and 3.13 Å (Pd–Br–Pd 168°)", "Br2": "1 H at 2.35 Å (bonded to another atom) and 1 Pd at 2.48 Å"}, "lowest_mixture_of_other_formulas": [{"formula": "NH4Br", "space_group": "P-43m", "share_of_atoms": 0.48, "formation_energy_eV_per_atom": -0.6, "structure_is_from": "the Materials Project"}, {"formula": "CH4", "space_group": "I-43m", "share_of_atoms": 0.3, "formation_energy_eV_per_atom": -0.258, "structure_is_from": "the Materials Project"}, {"formula": "PdBr2", "space_group": "P2_1/c", "share_of_atoms": 0.12, "formation_energy_eV_per_atom": -0.4, "structure_is_by_analogy": true}, {"formula": "C", "share_of_atoms": 0.1}], "energy_above_that_mixture_meV_per_atom": 40}, "structure": {"cell": {"a": 9.259, "b": 7.794, "c": 7.978, "beta": 103.17}, "sites": [["N", "4e", 0.2256, 0.0376, 0.5608], ["H", "4e", 0.1557, 0.0473, 0.6439], ["H", "4e", 0.1685, 0.5236, 0.9507], ["H", "4e", 0.2474, 0.1626, 0.5305], ["H", "4e", 0.3243, 0.6832, 0.1799], ["H", "4e", 0.4038, 0.6442, 0.9018], ["H", "4e", 0.4162, 0.4902, 0.2583], ["H", "4e", 0.4499, 0.1745, 0.417], ["Pd", "2a", 0, 0, 0], ["C", "4e", 0.3625, 0.56, 0.1424], ["C", "4e", 0.4647, 0.5833, 0.0208], ["Br", "4e", 0.0311, 0.7155, 0.7338], ["Br", "4e", 0.2728, 0.0373, 0.0553]], "relaxed_in": "r²SCAN+rVV10", "before_relaxation": {"source": "a measured one from the Crystallography Open Database", "space_group": "P2_1/c", "cell": {"a": 9.291, "b": 7.957, "c": 8.093, "beta": 103.11}, "sites": [["N", "4e", 0.2267, 0.0322, 0.5661], ["H", "4e", 0.1725, 0.0415, 0.6432], ["H", "4e", 0.1755, 0.5226, 0.9759], ["H", "4e", 0.2497, 0.1342, 0.535], ["H", "4e", 0.337, 0.671, 0.1744], ["H", "4e", 0.4018, 0.62, 0.9072], ["H", "4e", 0.4168, 0.5018, 0.2387], ["H", "4e", 0.4652, 0.1661, 0.4429], ["Pd", "2a", 0, 0, 0], ["C", "4e", 0.3627, 0.5607, 0.1389], ["C", "4e", 0.4611, 0.5808, 0.0147], ["Br", "4e", 0.0349, 0.7052, 0.7301], ["Br", "4e", 0.2681, 0.0412, 0.0502]]}}, "measured": ["Measured at 298 K: a = 9.291 Å, b = 7.957 Å, c = 8.093 Å and β = 103.11° (Zouari et al., Acta Crystallographica C, 1998; COD 2007639). The relaxed volume is 3.8% smaller. In the measured cell, the relaxed fractional coordinates put every atom but H within 0.10 Å of its measured place, and every H within 0.24 Å. A measured place of H is often rough, above all where it was found with X-rays, which hardly see H and put it too near the atom that it is bonded to."], "notes_on_the_results": {"notes": ["DFT reaches this structure both by itself and after a learned potential has taken the relaxation's first steps. No distortion of lower symmetry was looked for, except any that an order of spins or orbitals brings, so the crystal may be unstable against one.", "Through its 6 Br, Pd shares corners with 4 Pd (Pd–Br–Pd 168°). That count leaves out N and C.", "The strongest bonds, judged by their lengths, form layers and separate C₄H₁₄N₂ groups, and the shortest contact between those is H–H at 2.21 Å. That joins two of one kind of part, and not parts of different kinds. Between atoms other than H it is N–Br at 3.34 Å.", "The formation energy is relative to N₂ molecules, H₂ molecules, fcc Pd (ferromagnetic in r²SCAN+rVV10, unlike the real metal; the moments lower that metal by about 10 meV per Pd atom), graphite and solid Br₂.", "No other structure of this formula was found to lie lower.", "No moments survive from a start with parallel spins.", "The band gap is indirect, from a point near k = (0.54, 0.01, −0.37) to the zone-boundary point k = (0, 0, 0.5). The least direct gap lies at a point near k = (0.01, 0.11, 0.34). Here k is in the reciprocal axes of the conventional cell."]}, "run_times": {"relaxation_and_ground_state": ["The learned potential PET-MAD, first guess at the structure, which DFT may not use (50 atoms): 26 s on 4 vCPUs (AMD EPYC).", "r²SCAN+rVV10 single point, 2 runs (50 atoms, 3×3×3 k-mesh, spin-polarised): 8 to 13 s each on 16 vCPUs (AMD EPYC).", "r²SCAN+rVV10 relaxation, 4 runs (50 atoms): from 9 s (18 k-points, 5 steps) to 24 s (3×3×3 k-mesh, 10 steps) on 16 vCPUs (AMD EPYC), summing to 57 s.", "r²SCAN+rVV10 single point with band energies, 5 runs (50 atoms, 3×3×3 k-mesh): from 9 s (bands at 15 k-points) to 17 s (bands at 56 k-points) on 16 vCPUs (AMD EPYC), summing to 66 s.", "Together these used 40 vCPU-minutes."]}}